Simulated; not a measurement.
{"formula": "Ta6FeRu", "space_group": "I4/mmm", "property": "altermagnetism and spin splitting", "method": {"name": "r²SCAN", "program": "dft", "known_error": "Its classing of a given order agreed with a second analysis for all 137 antiferromagnets in our tests, so it is as sure as the calculated order and structure."}, "notes": ["The values leave out spin–orbit coupling.", "The remaining notes are on the crystal's structure and ground state.", "r²SCAN puts the magnetic metals Cr, Fe and Co too low in energy beside many of their compounds, so one that has been made can seem unstable, most of all where that element is among its competing phases.", "r²SCAN can give a metal moments that are too large, or that the real one lacks, and can choose the wrong order."], "structure": {"cell": {"a": 4.512, "c": 13.041}, "sites": [["Ta", "4e", 0, 0, 0.2491], ["Ta", "8g", 0, 0.5, 0.1188], ["Fe", "2a", 0, 0, 0], ["Ru", "2b", 0, 0, 0.5]], "relaxed_in": "r²SCAN", "starting_structure": "a calculated one from the Alexandria database"}, "values": {"is_altermagnet": false, "largest_spin_moment_within_a_sphere_μB": 1.91}, "ground_state": {"method": "r²SCAN", "program": "dft", "energy_above_hull_meV_per_atom": 38, "magnetic_order": "antiferromagnetic"}, "notes_on_the_results": {"notes": ["In the calculated order, spins are parallel out to 6.38 Å, and opposed in all of the Fe–Fe pairs at 7.26 Å and in none at 9.02 Å. The real crystal's pattern can be another.", "It isn't an altermagnet, since a translation takes one spin's atoms to the other's, which makes the two spins' bands the same at every k-point. None of the orders that were searched is one."]}}